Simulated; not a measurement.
{"formula": "Tl2O", "space_group": "R-3m", "property": "a structure, formation energy and energy above competing phases from up to four learned potentials", "method": {"name": "a look by learned potentials, starting from the crystal as relaxed in r²SCAN+rVV10", "program": "UPET 0.3.1; MACE 0.3.16; ASE 3.30", "run_in": "the learned potential PET-MAD", "as_run": ["Learned potentials relaxed the crystal again, with its symmetry kept, so the structure and all values here come from their relaxations and not from DFT's. They give no moments and no gap. This is PET-MAD's structure."], "in_general": "Up to four learned potentials, and not DFT, relax the crystal, its elements and its likeliest competing phases: PET-MAD 1.6 and PET-OMATPES, which learned r²SCAN, and PET-OMat and MACE-MPA-0, which learned PBE. The first that suits it gives the values. None has dispersion or tells magnetic orders apart. For nine in ten dense, nonmagnetic crystals, volume was within 1% of r²SCAN's, and energy above competing phases within 25 meV per atom. ASE relaxes each structure, and our own scripts compare their energies. A gas is taken as a solid, with a fixed correction to r²SCAN's gas in the potentials that learned that functional.", "caveats": ["This crystal's bonds form no network in three dimensions. If its parts are held together only weakly, the volume can be far off, since the energy then changes little with the gaps between them and no potential has dispersion."]}, "notes": ["potential | learned from | space group | volume (Å³ per atom) | formation energy (eV per atom) | height above the lowest mixture (meV per atom)", "This crystal's bonds form no network in three dimensions. If its parts are held together only weakly, the volume can be far off, since the energy then changes little with the gaps between them and no potential has dispersion.", "Fixed settings of the potentials' relaxations of a crystal and its competing phases, unless a run says otherwise: BFGS moves the atoms and the cell together, in steps of up to 0.15 Å, until the forces are under 0.003 eV/Å or ten energies in a row lie within 0.04 meV per atom. It stops after 300 steps, or fewer in a cell of over 20 atoms, and has then settled only if its energy moved by under 2 meV per atom in the last fifth of those steps."], "structure": {"cell": {"a": 3.502, "c": 38.315}, "sites": [["Tl", "6c", 0, 0, 0.1225], ["Tl", "6c", 0, 0, 0.2897], ["O", "6c", 0, 0, 0.4165]], "relaxed_in": "r²SCAN+rVV10", "starting_structure": "a measured one from the Crystallography Open Database"}, "values": {"volume_in_a_learned_potential_at_its_own_relaxed_structure_in_Å³_per_atom": 23.73, "formation_energy_in_a_learned_potential_at_its_own_relaxed_structures_in_eV_per_atom": -0.676, "energy_above_competing_phases_in_a_learned_potential_at_its_own_relaxed_structures_in_meV_per_atom": -97}, "notes_on_the_results": {"notes": ["Learned potentials relaxed the crystal again, with its symmetry kept, so the structure and all values here come from their relaxations and not from DFT's. They give no moments and no gap. This is PET-MAD's structure.", "Relaxed Tl₂O: space group R-3m, 6 atoms in the primitive cell, 23.73 Å³ per atom, 9.91 g/cm³", "{\"group\": \"R-3m\", \"cell\": {\"a\": 3.561, \"c\": 38.893}, \"sites\": [[\"Tl\", \"6c\", 0, 0, 0.121], [\"Tl\", \"6c\", 0, 0, 0.2894], [\"O\", \"6c\", 0, 0, 0.4157]]}", "Neighbours: Tl1 has 3 O at 2.54 Å [TlO₃ trigonal pyramid]. Tl2 has 3 O at 2.54 Å [TlO₃ trigonal pyramid]. O has 6 Tl at 2.54 Å [OTl₆ octahedron]. The shortest Tl–Tl distance is 3.56 Å.", "The strongest bonds, judged by their lengths, form layers, and the shortest contact between those is Tl–Tl at 3.99 Å.", "PET-MAD | r²SCAN | R-3m | 23.73 | −0.676 | −97", "PET-OMATPES | r²SCAN | R-3m | 23.75 | −0.674 | −103", "MACE-MPA-0 | PBE | R-3m | 26.63 | −0.565 | −91", "Each potential's energies are on its own scale. It relaxed the elements too, and the listed phases that were likeliest to compete: 2 compounds of other formulas. In PET-MAD the energy above these competing phases is −97 meV per atom, which is the height above the mixture.", "PET-OMat gave no structure, since the crystal's parts lie further apart than it can feel. Given the above, the following numbers count as no result, and can be far off. PET-OMat, which ended with a gap too wide for it to feel across, gave a volume of 25.30 Å³ per atom, a formation energy of −0.596 eV per atom and a height of −90 meV per atom above the lowest mixture.", "In each potential, the lowest mixture is 58% Tl₄O₃ (from the Materials Project, space group P2_1/m) and 42% Tl₄O (from Alexandria, space group P-3m1), by atoms.", "Relaxing the crystal took 17 steps in PET-MAD, 13 steps in PET-OMATPES (from PET-MAD's result) and 21 steps in MACE-MPA-0."]}, "run_times": {"this_calculation": ["The learned potentials MACE-MPA-0, PET-MAD, PET-OMat and PET-OMATPES, relaxation in each, 8 runs: from 20 s (6 atoms) to 48 s (8 atoms) on 4 vCPUs (AMD EPYC), summing to 4.3 min."]}}